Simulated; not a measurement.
{"formula": "CoO", "space_group": "R-3m", "property": "the elastic constants, and the bulk, shear and Young's moduli", "method": {"name": "small strains, starting from the crystal as relaxed in PBE+D3", "program": "our DFT code", "run_in": "PBE+D3", "as_run": ["Our DFT code strained the relaxed crystal, in PBE+D3."], "in_general": "The cell is strained slightly along each independent direction, its atoms are relaxed, and the elastic constants are read from the stresses, in the ground state's own method and magnetic order. The moduli are Hill's means for a dense polycrystal at 0 K. They say how a perfect crystal gives at first, and nothing of when it yields or breaks. Our DFT code, VASP or ABINIT gives the forces and stresses, and our own scripts fit the constants to them. Outside our DFT code they also relax the atoms, and they correct VASP's stress for its cutoff.", "caveats": ["The ground state's runs didn't search the filling of the open d or f shell, so a state of lower energy, perhaps with a gap, may have been missed."]}, "notes": ["Our DFT code strained the relaxed crystal, in PBE+D3."], "caution": "Some of these results are doubtful; see the notes after them.", "structure": {"cell": {"a": 2.898, "c": 7.972}, "sites": [["Co", "3a", 0, 0, 0], ["O", "3b", 0, 0, 0.5]], "relaxed_in": "PBE+D3", "starting_structure": "a measured one from the Crystallography Open Database"}, "values": {"bulk_modulus_in_GPa": null, "shear_modulus_in_GPa": null, "Young's_modulus_in_GPa": null}, "notes_on_the_results": {"notes": ["Stiffness: no reliable result. The energy jumps in a strained cell, as it does where the electrons end in another state, so the stresses give no reliable elastic constants.", "A linear fit to the stresses all the same gives, in GPa, C₁₁ = 209, C₁₂ = 108, C₁₃ = 152, C₃₃ = 319, C₄₄ = 68.1, C₁₄ = −4.5 (atoms relaxed under strains of about 2%, x along a and y in the plane of a and b). Hill's mean of those gives a bulk modulus of 166 GPa and a shear modulus of 57.9 GPa. These numbers may be far off, and don't count as results."], "on_the_method": {"caveats": ["D3's coefficients change steeply with this crystal's size, which may have given it a false cell, energy, modulus or magnetic order."]}}, "run_times": {"this_calculation": ["Our DFT code, PBE+D3 relaxation in a fixed cell for the elastic constants, 5 runs (4 atoms, 25×25×25 k-mesh, spin-polarised, 1 step): 35 s to 2.1 min each on 16 vCPUs (AMD EPYC), summing to 7.4 min."]}}